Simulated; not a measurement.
{"formula": "ZrMn2P2", "space_group": "I4/mmm", "property": "magnetic ground state among collinear orders", "method": {"name": "r²SCAN", "program": "dft", "known_error": "On metals of V to Ni other than oxides and halides in our tests, it told rightly whether a magnet has a net moment or is an antiferromagnet in 82 of 96, made strong magnets' net moments 14% too large on average, and gave moments to 13 of 22 that have no magnetic order. Its competing phases and elements may have used any of our builds. Put on one zero, their energies agreed within 0.13 meV per atom in nine of ten, but about one magnetic run in fifty ended in another state."}, "notes": ["The moments are spins alone, and a site's is that within a sphere whose radius is about 0.4 of its atom's shortest bond.", "Plain r²SCAN's moments in the antiferromagnetic metals that we tested were about right where the measured ones are large, but 1 to 2 μB too high where those are about 2 μB or less. Plain r²SCAN also gives moments, small or large, to many metals that have no magnetic order."], "caution": "Some of these results are doubtful; see the notes after them.", "values": {"magnetic_order": "antiferromagnetic", "kind_of_order_is_decided_in_this_method": true, "net_moment_μB_per_formula_unit": 0.0, "site_moments_μB": {"Mn": [2.12, -2.12]}, "list_of_orders": [{"order": "the ground state's order (spins opposed in half of the Mn–Mn pairs at 2.64 Å and all at 4.88 Å)", "energy_meV_per_magnetic_atom": -21}, {"order": "parallel spins", "energy_meV_per_magnetic_atom": 0}, {"order": "spins opposed in none of the Mn–Mn pairs at 2.64 Å and all at 4.88 Å", "energy_meV_per_magnetic_atom": 24}, {"order": "spins opposed in half of the Mn–Mn pairs at 2.64 Å and none at 4.88 Å", "energy_meV_per_magnetic_atom": 61}, {"order": "spins opposed in all of the Mn–Mn pairs at 2.64 Å and none at 4.88 Å", "energy_meV_per_magnetic_atom": 70}]}, "structure": {"cell": {"a": 3.736, "c": 9.761}, "sites": [["Zr", "2a", 0, 0, 0], ["Mn", "4d", 0, 0.5, 0.25], ["P", "4e", 0, 0, 0.3818]], "relaxed_in": "r²SCAN", "starting_structure": "a calculated one from the Alexandria database"}, "ground_state": {"method": "r²SCAN", "program": "dft", "energy_above_hull_meV_per_atom": 171}, "notes_on_the_results": {"notes": ["By their coarse meshes of k-points, the list's energies can be several meV off.", "Spins are opposed in half of the Mn–Mn pairs at 2.64 Å and in all at 3.74 Å.", "This is the lowest state found from 26 collinear starts. The list's distances and energies, per Mn, are from rougher runs with fewer k-points, on one structure close to the final one. With the two compared states relaxed and with the full k-points, this state lies 14.6 meV per Mn below parallel spins. The list leaves out further states, from +222 up.", "In its magnetic order, a distortion strains the crystal by up to 2.6%, which is averaged out in the structure that is given."]}}